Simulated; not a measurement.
{"formula": "K2TiF5", "space_group": "Pnma", "property": "lattice thermal conductivity", "of": {"temperature_K": 600}, "method": {"name": "the phonons' Boltzmann equation with three-phonon, four-phonon and isotope scattering but none by spins, and wave-like tunnelling between branches, on forces from r²SCAN+U", "program": "The DFT code, phono3py 4.13 and FourPhonon 1.3, with our own scripts for the force constants", "known_error": "In our tests near 300 K, some in PBEsol, crystals that were too anharmonic for this method or had imaginary modes came out at 0.3 to 4 times the measured value."}, "notes": ["The crystal is taken as perfectly ordered, and any mixing of its elements on one kind of site, as in a solid solution, would usually lower the conductivity, and greatly if their masses differ widely.", "The forces are those of the ferromagnetic state that was calculated, at 0 K. Heat that the spins carry is left out, and so is their scattering of phonons. That scattering would lower the lattice's part, above all where the spins are disordered. In our test at 300 K, MnF₂, MnO and MnTe, and NiO and Fe₂O₃ with a U, came out at 0.7 to 1.4 times their measured conductivities, but Cr₂O₃ at 3.4 times.", "An element's sites are numbered in the order in which the structure lists them.", "Wavevectors q are in the reciprocal axes of the conventional cell.", "The remaining notes are on the crystal's structure and ground state.", "In our tests on five chlorides and bromides, the gap in r²SCAN with a U was up to 1.5 eV too narrow. We have tested no fluoride, whose gap may be several eV too narrow.", "r²SCAN+U can choose the wrong magnetic order, or give one to a crystal that really has none.", "A U can give moments to a compound with one d electron that really has none, as it does the metal SrVO₃, and VO₂, whose ions really pair."], "caution": "Some of these results are doubtful; see the notes after them.", "structure": {"cell": {"a": 5.969, "b": 7.561, "c": 10.755}, "sites": [["K", "4c", 0.0146, 0.25, 0.3598], ["K", "4c", 0.418, 0.25, 0.7963], ["Ti", "4a", 0, 0, 0], ["F", "4c", 0.1253, 0.25, 0.9893], ["F", "8d", 0.1239, 0.5285, 0.8283], ["F", "8d", 0.2175, 0.0668, 0.5692]], "relaxed_in": "r²SCAN+U (U = 1.4 eV on Ti)", "starting_structure": "a calculated one from the Materials Project"}, "values": {"conductivity_W_per_m_K": null}, "ground_state": {"method": "r²SCAN+U", "program": "dft", "energy_above_hull_meV_per_atom": 10, "magnetic_order": "ferromagnetic", "kind_of_order_is_decided_in_this_method": false}, "notes_on_the_results": {"notes": ["The conductivity isn't settled, since in displacements as large as thermal motion's at 600 K the cubic forces are 35.0% of the harmonic ones, and we trust force constants of the lattice at rest only up to 30%. The fitted force constants give no imaginary phonon.", "Its phonons' widths are on average 26.1% of their frequencies, counting none as over 100%, where we trust this perturbation theory only up to 8%. Without four-phonon scattering, whose calculated rates are unsure once they are so high, the mean width would be 13.8%. The solution itself came to 0.76 W/(m K), as a mean over directions. That and the figures below may be far off, and count as no values. In our tests, crystals that were too anharmonic mostly came out at 0.4 to 0.9 times their measured conductivities, but CuI at 4 times. The force constants were fitted to the forces in 46 randomly displaced supercells, with Born charges found by perturbation theory with PBEsol+U, on the crystal as relaxed in that, with a U of 4 eV on Ti.", "By direction, the solution came to 0.68 W/(m K) along a, 0.97 along b and 0.63 along c.", "The heat capacity is 2.64 MJ/(m³ K). In displacements as large as classical thermal motion's, the cubic forces are 35% of the harmonic ones. The strongest bonds set that figure, which says little of a loosely held atom. Over all the modes, most of which carry little heat, the phonons' widths are on average 26.1% of their frequencies, and would be 13.8% without four-phonon scattering. Four-phonon collisions make 30% of the scattering of those that carry the heat.", "Half of the heat is carried by phonons below 96 cm⁻¹, and nine tenths below 482, in a spectrum that reaches 631. Half is carried by free paths of over 0.66 nm, in modes that hold 2.1% of the heat capacity. Half is carried by phonons that are faster than 2.4 km/s, and half by those that live longer than 0.19 ps. These medians follow whichever modes still carry the heat, so more scattering can raise them.", "By frequency, in steps of 100 cm⁻¹ from zero, the shares of the heat are 51, 9, 7, 16, 10 and 8%, with 1% above 600. By branch, counted from the lowest at each wavevector, the first 6 carry 9, 20, 13, 2, 2 and 0%, and the other 90 together 54%.", "These are the 8 modes with the largest shares of the heat on this mesh of 175 wavevectors, each with its number of equivalent wavevectors, its frequency, speed and lifetime, and their joint share: branch 2 at q = (1/7, 1/5, 1/5), ×8, 39 cm⁻¹, 2.7 km/s, 2.0 ps, 3.6%; branch 3 at q = (1/7, 0, 0), ×2, 36 cm⁻¹, 4.4 km/s, 2.2 ps, 3.4%; branch 3 at q = (1/7, 0, 1/5), ×4, 45 cm⁻¹, 4.1 km/s, 1.5 ps, 3.4%; branch 3 at q = (0, 0, 1/5), ×2, 28 cm⁻¹, 4.4 km/s, 2.5 ps, 2.6%; branch 2 at q = (1/7, 1/5, 0), ×4, 35 cm⁻¹, 2.8 km/s, 2.1 ps, 2.4%; branch 2 at q = (0, 0, 1/5), ×2, 15 cm⁻¹, 2.4 km/s, 6.8 ps, 2.3%; branch 2 at q = (1/7, 0, 1/5), ×4, 25 cm⁻¹, 2.4 km/s, 2.9 ps, 2.1%; branch 2 at q = (1/7, 0, 0), ×2, 20 cm⁻¹, 2.5 km/s, 3.9 ps, 1.9%. The modes nearest Γ also stand for the longer waves that the mesh misses, so their shares, and those of the lowest frequencies, depend on the mesh. The four-phonon rates are sampled at random, so the lifetime and share of a mode that is scattered mostly that way can be far off.", "It would be 17% higher without four-phonon scattering, 1% higher with one isotope of each element, and the same by relaxation times, which treat every collision as resisting the flow. Tunnelling between modes gives 70% of it, or 0.53 W/(m K), which is left out of the shares of the heat above. Our own correction for the longest sound waves, which phono3py's mesh samples poorly, gives 3% of the conductivity. In grains of 100 nm, whose walls scatter every phonon, it is 0.76 W/(m K), or 100% as much. That includes 0.53 W/(m K) of tunnelling, which was calculated again with the walls' scattering added to the modes' widths. Of the heat in those grains, tunnelling aside, half is carried below 102 cm⁻¹ and nine tenths below 486, and the lowest three branches carry 40%. With tunnelling, the conductivity within such a grain is 0.68 W/(m K) along a, 0.97 along b and 0.63 along c. Tunnelling isn't calculated again for the mean values without four-phonon scattering and with one isotope of each element, but is held at 0.53 W/(m K).", "By the fitted force constants, the lowest optical mode at Γ is 50 cm⁻¹, moving the atoms mostly along b, with 55% of its kinetic energy on F (37% on F3), 26% on K (16% on K2 and 10% on K1) and 19% on Ti; and the lowest mode of the waves that double the cell, at q = (0, 0, 1/2), is 31 cm⁻¹, moving the atoms mostly along b, with 48% of its kinetic energy on F (24% on F3 and 16% on F2), 32% on K (17% on K2 and 16% on K1) and 20% on Ti. Under 40 cm⁻¹ the fit can be off by tens of cm⁻¹, and can hide a weak instability. A mode can be low because its atoms are heavy, so these shares needn't show which atom is held most loosely.", "At 600 K its phonons are strongly damped. Heat then also shifts their frequencies, which is left out, and can change the value by a third or more.", "A separate calculation of its harmonic spectrum, by frozen waves, found no imaginary mode at its own wavevectors.", "The remaining notes are on the crystal's structure and ground state.", "The magnetic order is undecided, since the lowest states are too close to rank with confidence."]}, "run_times": {"this_property": ["Drawing of randomly displaced supercells: 2 s on 4 vCPUs (Intel Xeon).", "r²SCAN+U single point, 50 runs (spin-polarised): from 68 s (96 atoms, 6 k-points) to 10 min (160 atoms, 9 k-points) on 16 vCPUs (AMD EPYC), summing to 3.0 h.", "PBEsol+U single point, 2 runs (32 atoms, 24 k-points, spin-polarised): 29 to 31 s each on 4 vCPUs (AMD EPYC).", "PBEsol+U single point (32 atoms, 80 k-points, spin-polarised): 25 s on 16 vCPUs (AMD EPYC).", "PBEsol+U search for the lowest filling of the orbitals (32 atoms, 8 k-points, spin-polarised, light settings): 6.9 min on 4 vCPUs (AMD EPYC).", "PBEsol+U relaxation (32 atoms, 24 k-points, spin-polarised, 6 steps): 24 s on 16 vCPUs (AMD EPYC).", "PBEsol+U single point with band energies, 2 runs (32 atoms, 80 k-points, spin-polarised): 21 s (bands at 4 k-points) and 47 s (bands at 57 k-points) on 16 vCPUs (AMD EPYC).", "PBEsol+U DFPT permittivity and Born charges with their ground state (32 atoms, 24 k-points, further k-points of its own for the field's response, spin-polarised): 3.1 min on 16 vCPUs (AMD EPYC).", "phono3py and FourPhonon, phonon Boltzmann transport with three-phonon scattering and randomly sampled four-phonon processes, after a fit of force constants to given forces (32 atoms, 175 three-phonon q-points): 9.0 min on 16 vCPUs (AMD EPYC).", "Together these used 52 vCPU-hours."]}}